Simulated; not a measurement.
{"formula": "FeCrF6", "space_group": "R-3", "property": "dielectric response", "method": {"name": "r²SCAN+U (U = 2.5 eV on Fe and 1 eV on Cr) finite displacements for the vibrations and the Born charges, by forces and Berry phases, and HSE06 perturbation theory for the electronic permittivity, at 0 K, in its magnetic order", "program": "dft", "known_error": "In our tests of this method on magnetic insulators in which HSE06 gave a value, most of them with a U, the electronic permittivity was typically 5% from the measured one (12 crystals, whose mean errors reached 10%), and the static one typically 7% (15, many measured at room temperature, whose mean errors reached 21%)."}, "notes": ["Perturbation theory here doesn't take r²SCAN with spin, so the electronic permittivity is HSE06's, on the same structure.", "The indices and the reflectance, at normal incidence, hold well below the gap and above the vibrations, and the polarisability is by Clausius and Mossotti's relation. A single permittivity is a mean over directions, and the single index and the reflectance follow from the mean electronic permittivity. The principal indices are listed lowest first, and the birefringence is their spread.", "Tensors have x along a and y in the plane of a and b, and a Born tensor is that of the atom at its site's listed position, with a row for each direction of the field.", "The listed frequencies are harmonic, at Γ and transverse, with each degenerate set given once. Stability away from Γ wasn't calculated.", "The remaining notes are on the crystal's structure and ground state.", "In our tests on five chlorides and bromides, the gap in r²SCAN with a U was up to 1.5 eV too narrow. We have tested no fluoride, whose gap may be several eV too narrow.", "r²SCAN+U can choose the wrong magnetic order, or give one to a crystal that really has none."], "values": {"static_permittivity": 6.73, "electronic_permittivity": 2.63, "ionic_permittivity": 4.1, "refractive_index": 1.62, "principal_refractive_indices": [1.612, 1.612, 1.64], "birefringence": 0.028, "reflectance_below_the_gap": 0.056, "electronic_polarisability_Å3_per_formula_unit": 8.1, "static_permittivity_tensor": [[6.42, 0, 0], [0, 6.42, 0], [0, 0, 7.35]], "electronic_permittivity_tensor": [[2.6, 0, 0], [0, 2.6, 0], [0, 0, 2.69]], "born_charges_e": [{"site": "Fe", "mean": 3.88, "tensor": [[3.8, -0.55, 0], [0.55, 3.8, 0], [0, 0, 4.05]]}, {"site": "Cr", "mean": 3.42, "tensor": [[3.34, 0.43, 0], [-0.43, 3.34, 0], [0, 0, 3.57]]}, {"site": "F", "mean": -1.22, "tensor": [[-1.44, -0.43, 0.75], [-0.48, -0.94, 0.45], [0.76, 0.44, -1.27]]}], "infrared_active_frequencies_cm-1": [188, 221, 244, 246, 405, 410, 513, 520], "permittivity_that_each_adds": [0.25, 0.47, 0.99, 0.41, 0.32, 0.06, 0.62, 0.99], "other_optical_frequencies_cm-1": [139, 235, 283, 311, 484, 631], "highest_polar_longitudinal_frequency_cm-1": 692}, "structure": {"cell": {"a": 5, "c": 13.369}, "sites": [["Fe", "3a", 0, 0, 0], ["Cr", "3b", 0, 0, 0.5], ["F", "18f", 0.0035, 0.3796, 0.2494]], "relaxed_in": "r²SCAN+U (U = 2.5 eV on Fe and 1 eV on Cr)", "starting_structure": "a calculated one from the Alexandria database"}, "ground_state": {"method": "r²SCAN+U", "program": "dft", "energy_above_hull_meV_per_atom": 3, "magnetic_order": "ferrimagnetic"}, "notes_on_the_results": {"notes": ["Of the 4.10 that the ions add to the mean permittivity, 0.99 comes from the vibration at 244 cm⁻¹ (kinetic energy 45% F, 37% Fe and 18% Cr), 0.99 from that at 520 cm⁻¹ (76% F and 22% Cr) and 0.62 from that at 513 cm⁻¹ (73% F and 25% Cr). The lowest vibration that adds 0.1 or more is at 188 cm⁻¹ (95% F), and adds 0.25. The polar vibrations' mean frequency, weighted by what each adds and taken over inverse squares, is 291 cm⁻¹.", "The lowest optical vibration's kinetic energy is 100% F, and the highest one's 100% F.", "The structure's symmetry forbids piezoelectricity.", "For comparison, the crystal was relaxed again and calculated wholly in PBEsol, with a U of 2.8 eV on Cr and 3.5 eV on Fe. Its volume there is 1.4% larger. Its gap on the k-mesh is then 1.99 eV. That gives a mean electronic permittivity of 3.26 and a static one of 7.85, with the lowest vibration at 126 cm⁻¹. That relaxation, and any run in PBEsol with phonons or Berry phases, count in this record's times, but not in its values."]}, "run_times": {"this_property": ["r²SCAN+U finite-difference Γ-point phonons with their ground state (8 atoms, 196 k-points, spin-polarised): 32 s on 16 vCPUs (AMD EPYC).", "r²SCAN+U single point with Berry-phase polarisation (8 atoms, 6×6×6 k-mesh, spin-polarised): 7 s on 4 vCPUs (AMD EPYC).", "r²SCAN+U single point with Berry-phase polarisation, 8 runs (8 atoms, 6×6×6 k-mesh, spin-polarised): 14 to 29 s each on 16 vCPUs (Intel Xeon), summing to 2.4 min.", "HSE06 single point (8 atoms, 4×4×4 k-mesh, spin-polarised): 10 s on 16 vCPUs (AMD EPYC).", "HSE06 DFPT permittivity and Born charges with their ground state (8 atoms, 4×4×4 k-mesh, further k-points of its own for the field's response, spin-polarised): 76 s on 16 vCPUs (AMD EPYC).", "PBEsol+U single point, 2 runs (8 atoms, spin-polarised): 7 s (98 k-points) and 14 s (432 k-points) on 4 vCPUs (AMD EPYC).", "PBEsol+U relaxation (8 atoms, 98 k-points, spin-polarised, 6 steps): 14 s on 4 vCPUs (AMD EPYC).", "PBEsol+U single point with band energies, 2 runs (8 atoms, 432 k-points, spin-polarised): 15 s (bands at 37 k-points) and 20 s (bands at 92 k-points) on 4 vCPUs (AMD EPYC).", "PBEsol+U DFPT Γ-point phonons, permittivity and Born charges with their ground state (8 atoms, 162 k-points, further k-points of its own for the field's response, spin-polarised): 26 s on 16 vCPUs (Intel Xeon).", "Together these used 81 vCPU-minutes."]}}